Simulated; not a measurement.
{"property": "core-level binding energies and their shifts (XPS)", "surface": "bare β-Si₃N₄(0001)", "species": "AcOH (acetic acid), after a reaction on the surface. It is split into C2H3O (bonded to the surface's N and Si) and OH (bonded to the surface's Si). Within the adsorbate 1 C–O bond opened.", "structure_from": "r²SCAN+rVV10 in our DFT code relaxed it, after a search with a learned potential. That search was for the whole adsorbate and met this product on the way, so other products may lie lower, and the barrier to it wasn't calculated. In that functional it lies at -6.06 eV from the clean slab and the free adsorbate.", "series": ["Core levels of the products of the adsorption of AcOH on β-Si₃N₄(0001), changing how the surface is ended"], "slab": "The slab was cut from the bulk crystal, with five atomic planes. Its lowest layers are held at the bulk's places, and their cut bonds are capped with H. Its top was annealed with the learned potential PET-MAD-S 1.6, and r²SCAN+rVV10 then chose among several forms. Here its cell has 45 Si, 60 N, 22 H, 2 C and 2 O in all, on 1.50 nm², which makes 0.67 of the added species per nm². This is the cleaved face, whose threefold Si and twofold N atoms have states in the gap. The crystal's own narrow channels run straight through the slab, to its held back. The clean face is metastable, as a rearranged form of a slab of 123 atoms lies about 1.5 eV lower in r²SCAN+rVV10.", "definition": "A binding energy is the energy that takes one electron out of that atom's core shell, with the other electrons relaxed and the nuclei held, as in the main line of an X-ray photoelectron spectrum (XPS). It counts from the clean face's vacuum level, with the substrate's own lines held where they are on the clean face, as spectra are aligned in practice. A measured spectrum counts from the sample's Fermi level, and so lies several eV lower, so it's the distances between the lines here, the substrate's included, that compare with one. A shift is this line less the other, so that a positive one is a higher binding energy. Its initial-state part is the change in the depth of the shell's Kohn–Sham level without a hole, and its final-state part is the rest, which is negative where the hole is better screened. Satellites, multiplets and vibrations are left out.", "method": "Plane-wave PAW DFT in VASP 6.6.1, in r²SCAN, HSE06 and PBEsol, all on that one structure, with a cutoff of 450 eV, real-space projectors, Gaussian smearing of 0.05 eV, the Γ point, and the Coulomb kernel cut off across the vacuum. The PAW files are Si_GW, N_GW, H, C and O. Each energy is the difference of two self-consistent total energies, with and without the hole (ΔSCF). The hole is spherical and has no spin, and the rest of the core is frozen. The runs have no spin. The electron leaves the slab. Our own classical correction turns the thin slab, with a hole in every cell, into a thick solid with one hole. It treats the hole as a charge in a layered dielectric (after Komsa and Pasquarello, Phys. Rev. Lett. 110, 095505, 2013), whose permittivity is the slab's own answer to a field in r²SCAN. With a hole the bands' fillings are held, with few or no empty bands, so VASP's warnings of too few bands and of their order are expected. The energy is minimised until a step gains under 3 meV, or for at most 16 steps (twice, if those still gain over 30), in PBEsol from the ground state's orbitals, and then in each other functional from the last one's. That aims at the state which grows out of the ground state, though where the hole pulls an empty level down, electrons can drift into it. Charges are Bader's, from critic2, and count the hole's own. They're only a rough guide to a shift, since a hole makes its atom's basin swell, and the border between two atoms of one element moves easily. So a species' gain of Bader electrons overstates what the hole draws from the slab, most of all where its atom is bonded to the surface. A bond here is a distance within about 0.4 Å of the sum of two covalent radii.", "scale": "The calculation gives only differences, so each functional is made to match one measured line of each element, which no shift depends on: O 1s at 539.9 eV in H2O gas (as given by Ozaki et al., 2016); C 1s at 290.84 eV in CH4 gas (as given by Wang and Chong, 2025); Si 2p3/2 at 107.1 eV in SiH4 gas (our estimate from the 107.3 eV that Ozaki et al., 2016 give for Si 2p, which we take for the doublet's centre); N 1s at 405.52 eV in NH3 gas (as given by Jana and Herbert, 2023).", "known_errors": "Our lab check was on OH, water and small molecules on oxides, half of them on TiO₂. r²SCAN missed 14 measured shifts between two lines of one element in one sample by 0.30 eV on average, or 11% of their mean size (HSE06 by 0.31 eV and PBEsol by 0.29 eV), and by 1.1 at most, and had the right sign in 14 of the 14 of 0.2 eV or more. It missed 4 distances between lines of unlike elements by 0.34 eV on average, or 0.16% (HSE06 by 0.26 eV and PBEsol by 0.53 eV), and by 0.5 at most. That met our own marks. It had no case like this one, with such a species on this sort of substrate, so these values' errors may be larger. On the molecules by which we chose the PAW files, r²SCAN's shifts differed on average from those of all-electron PySCF, whose whole core relaxes, by 0.03 eV for O (2%; 8 molecules; 0.05 eV in the final-state part alone), 0.05 eV for C (1%; 10 molecules; 0.03 eV in the final-state part alone), 0.18 eV for Si (7%; 6 molecules; 0.11 eV in the final-state part alone) and 0.04 eV for N (1%; 8 molecules; 0.02 eV in the final-state part alone). In tests on a few insulators and semiconductors, a line moved by 0.03 eV on average and 0.16 at most with the holes twice as far apart, at the same coverage (21 holes, in PBEsol); by 0.03 eV on average and 0.10 at most with a thicker slab (9 holes, in PBEsol); by 0.01 eV on average and 0.08 at most with a finer k-mesh (15 holes, in PBEsol); by 0.03 eV on average and 0.13 at most with a cutoff of 600 eV and exact projectors (9 holes, in r²SCAN). Between our thin slabs of one compound, the distance of the substrate's own lines from each other varies by up to about 0.4 eV (0.7 in SrTiO₃). No shift of a surface species from a free molecule was checked against measurements, and such a one also has the error of the face's vacuum level. The lines are for this coverage, and include the field of the species in the other cells. In three PBEsol tests outside metals, a quarter of the coverage moved a line by 0.14 to 0.37 eV, or 14 to 27% of the species' change to the vacuum level. A line also depends on its structure: bonds 0.02 Å shorter moved one molecule's Hf 4f by 0.22 eV.", "substrate": {"about": "Its own lines are of a hole on one atom near the clean slab's middle, which is only 3 Å under its outermost atoms, moved by their initial-state shifts to the mean of that element's atoms there.", "binding_energy_eV": {"Si 2p3/2": {"r²SCAN": 106.81, "HSE06": 106.81, "PBEsol": 106.73}, "N 1s": {"r²SCAN": 402.64, "HSE06": 402.66, "PBEsol": 402.81}}, "standard_deviation_of_those_atoms'_levels_in_r²SCAN_eV": {"Si": 0.15, "N": 0.25}, "electronic_permittivity_in_the_slab's_middle_in_r²SCAN": 4.3, "change_of_the_vacuum_level_from_the_clean_face's_in_r²SCAN_eV": -0.4}, "lines": [{"line": "O 1s", "atom": "O1", "which_is": "O in C2H3O, bonded to C, and to Si of the surface", "atoms_like_it_with_itself": 1, "bond_lengths_ang": {"C": [1.29], "surface Si": [1.73]}, "height_over_the_clean_face's_outermost_heavy_atom_ang": 0.9, "doubt": "Its energy was slow to settle, probably as electrons drifted into a level that the hole pulls down. So every functional's value may include some or all of that transfer, and a measured line may be split, or lie higher. ", "binding_energy_eV": {"r²SCAN": 538.98, "HSE06": 538.97, "PBEsol": 538.98}, "shifts": [{"from": "free AcOH's O bonded to C", "eV": {"r²SCAN": 0.79, "HSE06": 0.77, "PBEsol": 0.72}, "initial-state_part_in_r²SCAN_eV": 2.72, "final-state_part_in_r²SCAN_eV": -1.93}], "in_r²SCAN": {"bader_charge_without_and_with_the_hole_e": [-1.35, -0.8], "species'_gain_of_bader_electrons_with_the_hole": 0.44, "correction_for_the_hole's_images_already_included_eV": 1.95}}, {"line": "C 1s", "atom": "C2", "which_is": "C in C2H3O, bonded to O and C, and to N of the surface", "atoms_like_it_with_itself": 1, "bond_lengths_ang": {"O": [1.29], "C": [1.48], "surface N": [1.33]}, "height_over_the_clean_face's_outermost_heavy_atom_ang": 0.9, "doubt": "Its energy was slow to settle, probably as electrons drifted into a level that the hole pulls down. So every functional's value may include some or all of that transfer, and a measured line may be split, or lie higher. ", "binding_energy_eV": {"r²SCAN": 293.94, "HSE06": 294.45, "PBEsol": 293.73}, "shifts": [{"from": "free AcOH's C bonded to 2 O and C", "eV": {"r²SCAN": -1.32, "HSE06": -1.03, "PBEsol": -1.44}, "initial-state_part_in_r²SCAN_eV": 1.84, "final-state_part_in_r²SCAN_eV": -3.16}], "in_r²SCAN": {"bader_charge_without_and_with_the_hole_e": [1.36, 0.12], "species'_gain_of_bader_electrons_with_the_hole": 1.32, "correction_for_the_hole's_images_already_included_eV": 1.85}}, {"line": "O 1s", "atom": "O3", "which_is": "O in OH, bonded to H, and to Si of the surface", "atoms_like_it_with_itself": 1, "bond_lengths_ang": {"H": [0.99], "surface Si": [1.6]}, "hydrogen_bonds": ["donated to N, 1.78 Å from the H"], "height_over_the_clean_face's_outermost_heavy_atom_ang": 1.1, "binding_energy_eV": {"r²SCAN": 537.35, "HSE06": 537.31, "PBEsol": 537.38}, "shifts": [{"from": "free AcOH's O bonded to H and C", "eV": {"r²SCAN": -2.78, "HSE06": -2.83, "PBEsol": -2.76}, "initial-state_part_in_r²SCAN_eV": -0.96, "final-state_part_in_r²SCAN_eV": -1.82}], "in_r²SCAN": {"bader_charge_without_and_with_the_hole_e": [-1.49, -0.87], "species'_gain_of_bader_electrons_with_the_hole": 0.23, "correction_for_the_hole's_images_already_included_eV": 1.98}}, {"line": "C 1s", "atom": "C4", "which_is": "C in C2H3O, bonded to 3 H and C", "atoms_like_it_with_itself": 1, "bond_lengths_ang": {"H": [1.08, 1.09, 1.09], "C": [1.48]}, "height_over_the_clean_face's_outermost_heavy_atom_ang": 2.2, "binding_energy_eV": {"r²SCAN": 291.24, "HSE06": 291.29, "PBEsol": 291.17}, "shifts": [{"from": "free AcOH's C bonded to 3 H and C", "eV": {"r²SCAN": -0.34, "HSE06": -0.32, "PBEsol": -0.39}, "initial-state_part_in_r²SCAN_eV": 1.04, "final-state_part_in_r²SCAN_eV": -1.38}], "in_r²SCAN": {"bader_charge_without_and_with_the_hole_e": [0.02, -1.11], "species'_gain_of_bader_electrons_with_the_hole": 0.33, "correction_for_the_hole's_images_already_included_eV": 2.2}}, {"line": "Si 2p3/2", "atom": "Si5", "which_is": "surface Si bonded to 3 N, and to O of the species", "atoms_like_it_with_itself": 1, "bond_lengths_ang": {"N": [1.62, 1.74, 1.79], "species O": [1.73]}, "height_over_the_clean_face's_outermost_heavy_atom_ang": -0.3, "binding_energy_eV": {"r²SCAN": 107.07, "HSE06": 107.1, "PBEsol": 106.97}, "shifts": [{"from": "the substrate's own line", "eV": {"r²SCAN": 0.26, "HSE06": 0.29, "PBEsol": 0.25}, "initial-state_part_in_r²SCAN_eV": 0.1, "final-state_part_in_r²SCAN_eV": 0.16}], "in_r²SCAN": {"bader_charge_without_and_with_the_hole_e": [3.08, 3.07], "correction_for_the_hole's_images_already_included_eV": 1.85}}, {"line": "Si 2p3/2", "atom": "Si6", "which_is": "surface Si bonded to 3 N, and to O of the species", "atoms_like_it_with_itself": 1, "bond_lengths_ang": {"N": [1.72, 1.76, 1.81], "species O": [1.6]}, "height_over_the_clean_face's_outermost_heavy_atom_ang": -0.2, "binding_energy_eV": {"r²SCAN": 107.89, "HSE06": 107.93, "PBEsol": 107.74}, "shifts": [{"from": "the substrate's own line", "eV": {"r²SCAN": 1.08, "HSE06": 1.12, "PBEsol": 1.01}, "initial-state_part_in_r²SCAN_eV": 0.81, "final-state_part_in_r²SCAN_eV": 0.27}], "in_r²SCAN": {"bader_charge_without_and_with_the_hole_e": [3.1, 3.1], "correction_for_the_hole's_images_already_included_eV": 1.88}}, {"line": "N 1s", "atom": "N7", "which_is": "surface N bonded to 2 Si, and to C of the species", "atoms_like_it_with_itself": 1, "bond_lengths_ang": {"Si": [1.81, 1.81], "species C": [1.33]}, "height_over_the_clean_face's_outermost_heavy_atom_ang": -0.2, "binding_energy_eV": {"r²SCAN": 404.81, "HSE06": 404.87, "PBEsol": 404.87}, "shifts": [{"from": "the substrate's own line", "eV": {"r²SCAN": 2.17, "HSE06": 2.22, "PBEsol": 2.06}, "initial-state_part_in_r²SCAN_eV": 1.93, "final-state_part_in_r²SCAN_eV": 0.24}], "in_r²SCAN": {"bader_charge_without_and_with_the_hole_e": [-1.86, -1.5], "correction_for_the_hole's_images_already_included_eV": 1.92}}], "agreement_of_the_functionals": {"shifts_whose_sign_they_agree_on": 7, "shifts_whose_sign_they_disagree_on": 0, "their_mean_span": "0.13 eV, or 11% of the shifts' mean size"}, "clean_face's_top_atoms'_binding_energies_in_r²SCAN_eV": ["N bonded to 3 Si, 0.0 Å deep: 404.16", "Si bonded to 3 N, 0.5 Å deep: 107.24", "N bonded to 2 Si, 0.2 Å deep: 401.74", "Si bonded to 4 N, 1.6 Å deep: 106.64", "N bonded to 3 Si, 1.7 Å deep: 402.12", "N bonded to 3 Si, 1.7 Å deep: 402.98"], "structure": {"about": "In Å, with z along the outward normal. The atoms with lines are numbered, and the rest of the species and the slab's nearest atoms follow.", "cell_ang": [[13.158, 0.0, 0.0], [-6.579, 11.395, 0.0], [0.0, 0.0, 21.0]], "atoms": ["O1 0.00 0.00 0.00", "C2 0.05 -1.29 0.00", "O3 -1.92 -3.44 0.21", "C4 0.23 -1.88 1.35", "Si5 -0.67 1.05 -1.19", "Si6 -0.98 -3.54 -1.08", "N7 0.01 -2.02 -1.12", "H -0.59 -1.58 2.00", "H 1.15 -1.44 1.75", "H 0.31 -2.96 1.33", "H -2.83 -3.12 -0.01", "N -2.29 1.17 -1.14", "N -1.83 -3.50 -2.58", "N -0.06 0.32 -2.65", "N 0.13 -4.90 -0.92", "N -4.06 -2.51 -1.14", "N 0.12 2.63 -0.91", "Si 0.61 -1.25 -2.64", "Si -3.58 -3.33 -2.55", "Si -0.72 -6.35 -1.37", "N 2.31 -1.12 -2.53", "Si -3.21 1.30 -2.51", "Si -0.59 1.11 -4.08", "N 0.10 -2.11 -4.05", "Si 1.79 2.64 -1.36", "Si -0.92 -3.52 -4.06", "Si -0.68 4.08 -1.39", "N -2.30 -6.33 -1.14", "Si 1.78 -4.95 -1.40", "Si -4.80 -1.10 -1.38", "N 2.63 1.30 -1.12", "N 2.21 -3.85 -2.62", "N -2.31 1.25 -4.06", "N 0.12 2.69 -4.06", "N -4.27 -4.91 -2.57"]}, "run_times": ["the ground state of a slab in VASP, in PBEsol and then r²SCAN and then HSE06, with its answer to a field (131 atoms): 1,012 s on 16 vCPUs (Intel Xeon).", "a core hole of a slab in VASP, in PBEsol and then r²SCAN and then HSE06, 7 runs (131 atoms): 775 to 1,807 s each on 16 vCPUs (AMD EPYC, Intel Xeon)."]}